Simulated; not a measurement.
{"formula": "La2Si2O7", "space_group": "P2_1/c", "property": "effective masses", "method": {"name": "r²SCAN without spin–orbit coupling or phonons, as the bare bands' conductivity masses, averaged over each edge's carriers at 300 K", "program": "The DFT code and BoltzTraP2 26.3.1"}, "notes": ["A carrier's mass is the harmonic mean over directions.", "The distance to the next band is the least at one k-point, among the states within 0.1 eV of the edge.", "A density-of-states mass gives the effective density of states at 300 K, and can lie under the conductivity mass where a band isn't parabolic.", "Values are capped at 50 mₑ. A heavier mass is only rough, and the interpolation's noise can make it far too light.", "The remaining notes are on the crystal's structure and ground state.", "The gap in r²SCAN is typically 20 to 30% too narrow, by our tests."], "caution": "Some of these results are doubtful; see the notes after them.", "structure": {"cell": {"a": 5.444, "b": 8.795, "c": 14.23, "beta": 112.08}, "sites": [["La", "4e", 0.0202, 0.1889, 0.2673], ["La", "4e", 0.346, 0.1097, 0.5891], ["Si", "4e", 0.2944, 0.743, 0.028], ["Si", "4e", 0.4114, 0.5095, 0.6796], ["O", "4e", 0.0754, 0.6529, 0.0599], ["O", "4e", 0.2276, 0.7339, 0.9077], ["O", "4e", 0.2462, 0.5856, 0.7417], ["O", "4e", 0.2738, 0.0351, 0.7538], ["O", "4e", 0.3346, 0.1683, 0.1735], ["O", "4e", 0.3314, 0.5821, 0.5669], ["O", "4e", 0.4294, 0.1445, 0.4209]], "relaxed_in": "r²SCAN", "starting_structure": "a calculated one from the Materials Project"}, "values": {"electron_mass_mₑ": 17, "electron_masses_by_direction_mₑ": {"at 2° from a": 6.9, "at 2° from the normal to the ab plane": "over 50", "along b": "over 50"}, "electron_density_of_states_mass_mₑ": 11, "effective_density_of_conduction_states_at_300_K_per_cm3": 9.1e+20, "conduction_bottom_at": "Γ", "distance_to_the_next_conduction_band_eV": 0.0, "hole_mass_mₑ": 7.5, "hole_masses_by_direction_mₑ": {"at 33° from the normal to the bc plane": 4.2, "along b": 9.0, "at 33° from c": 18}, "hole_density_of_states_mass_mₑ": 13, "effective_density_of_valence_states_at_300_K_per_cm3": 1.2e+21, "valence_top_at": "Γ", "distance_to_the_next_valence_band_eV": 0.0}, "ground_state": {"method": "r²SCAN", "program": "dft", "energy_above_hull_meV_per_atom": 5, "magnetic_order": "none"}, "notes_on_the_results": {"notes": ["Electrons, whose edge lies at Γ: 6.92 mₑ at 2° from a, 51 at 2° from the normal to the ab plane and 89 along b, with a harmonic mean of 17.1. Their density-of-states mass, with all bands and valleys, is 11.0 mₑ. At the edge's own wavevector, the next band lies 0.05 eV higher. Among the states within 0.1 eV of the edge, that vertical distance falls to zero.", "The remaining notes are on the crystal's structure and ground state.", "The crystal lies 5 meV per atom above another structure of this formula, in space group P4_1."], "on_the_method": {"known_error": "We have no test on bands as narrow as its electrons' and holes', whose masses depend strongly on the functional, and whose real carriers often hop as small polarons."}}, "run_times": {"this_property": ["r²SCAN single point with band energies, 5 runs (44 atoms, 20 k-points): from 34 s (bands at 33 k-points) to 5.3 min (bands at 320 k-points) on 16 vCPUs (AMD EPYC), summing to 14 min.", "BoltzTraP2, band interpolation and Boltzmann transport (44 atoms, 53 bands, 375 irreducible k-points): 18 s on 4 vCPUs (AMD EPYC).", "Together these used 3.7 vCPU-hours."]}}